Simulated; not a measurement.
{"formula": "Fe3Co4Al", "space_group": "P4/mmm", "property": "magnetic moments under pressure", "method": {"name": "r²SCAN, from cells of slightly less and more volume with the shape and atoms relaxed, at 0 K", "program": "dft", "known_error": "In our tests of r²SCAN on three strongly magnetic metals, the net moment's fall with pressure was within 12% of the measured one in two of them, but three times too small in YFe₂, and in 29 crystals whose d ln m/d ln V was 1 or more, another meta-GGA found no magnetic order in half, and typically differed by a factor of two in the rest."}, "notes": ["The remaining notes are on the crystal's structure and ground state.", "r²SCAN can give a metal moments that are too large, or that the real one lacks, and can choose the wrong order."], "structure": {"cell": {"a": 4.013, "c": 5.683}, "sites": [["Fe", "1a", 0, 0, 0], ["Fe", "1b", 0, 0, 0.5], ["Fe", "1c", 0.5, 0.5, 0], ["Co", "4i", 0, 0.5, 0.2445], ["Al", "1d", 0.5, 0.5, 0.5]], "relaxed_in": "r²SCAN", "starting_structure": "a calculated one from the Alexandria database"}, "values": {"log_moment_slope_with_log_volume": 0.3, "hydrostatic_bulk_modulus_GPa": 204}, "ground_state": {"method": "r²SCAN", "program": "dft", "energy_above_hull_meV_per_atom": 0, "magnetic_order": "ferromagnetic"}, "notes_on_the_results": {"notes": ["With 2% less and more volume (steps of 0.02 in ln V), and the shape and atoms relaxed, in the same magnetic order, the pressure changes by +4.26 and −3.89 GPa, which is a bulk modulus of 204 GPa. Each 1% of volume changes a by 0.32% and c by 0.35%.", "The integral of the spin density's size, which is 2.15 μB per atom, changes by −0.61% when squeezed and by +0.60% when stretched, so d ln m/d ln V is 0.30. The net moment changes by −0.019 and +0.016 μB per formula unit."]}, "run_times": {"this_property": ["r²SCAN relaxation in a fixed cell, 5 runs (8 atoms, 864 k-points, spin-polarised): from 9 s (1 step) to 15 s (3 steps) on 16 vCPUs (AMD EPYC), summing to 62 s."]}}